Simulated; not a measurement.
{"formula": "YZnGa", "space_group": "P6_3/mmc", "property": "relaxed structure and formation energy", "method": {"name": "r²SCAN", "program": "dft", "known_error": "On alloys and other crystals with few anions or none in our tests, it missed measured formation enthalpies by 0.05 eV per atom and volumes by 1.5% on average. Its competing phases and elements may have used any of our builds. Put on one zero, their energies agreed within 0.13 meV per atom in nine of ten, but about one magnetic run in fifty ended in another state."}, "notes": ["A learned potential took the relaxation's first steps, and DFT finished it. No distortion of lower symmetry was looked for, except any that an order of spins or orbitals brings, so the crystal may be unstable against one.", "The hull is built from a list of measured and predicted phases of these elements, in the same method. Most of those were relaxed by a learned potential and then loosely by DFT, which in a few left the potential's cell as it was.", "In our tests the cohesive energies of 22 transition metals missed by 0.4 eV per atom on average, and a compound carries its elements' errors in proportion.", "The states at the Fermi level are averaged over about 0.1 eV.", "The formation energy is relative to hcp Y (ferromagnetic in r²SCAN, unlike the real metal; the moments lower that metal by about 40 meV per Y atom), hcp Zn and α-Ga.", "A real form can lie above another if it is made at high pressure or temperature. DFT can also misrank two forms, as r²SCAN puts rutile above anatase, and hcp Co above bcc."], "values": {"formation_energy_eV_per_atom": -0.653, "energy_above_hull_meV_per_atom": 24, "cohesive_energy_eV_per_atom": 3.46, "band_gap_eV": 0.0, "states_at_fermi_level_per_eV_per_atom": 0.39, "unenhanced_sommerfeld_coefficient_mJ_per_K2_per_mol_of_atoms": 0.91, "density_g_per_cm3": 6.17, "volume_Å3_per_atom": 20.09, "magnetic_order": "none", "dimensions_of_bonding": 3, "is_polar": false, "nearest_neighbours_Å": {"Zn–Ga": 2.51, "Y–Ga": 3.11}, "neighbours": {"Y": "6 Ga at 3.11 Å, 6 Zn at 3.11 Å and 2 Y at 3.69 Å", "Zn": "3 Ga at 2.51 Å and 6 Y at 3.11 Å", "Ga": "3 Zn at 2.51 Å and 6 Y at 3.11 Å"}, "lowest_mixture_of_other_formulas": [{"formula": "Y3Zn2Ga4", "space_group": "C2/m", "share_of_atoms": 0.5, "formation_energy_eV_per_atom": -0.684, "structure_is_from": "Alexandria"}, {"formula": "Y3Zn4Ga2", "space_group": "C2/m", "share_of_atoms": 0.5, "formation_energy_eV_per_atom": -0.582, "structure_is_from": "Alexandria"}], "energy_above_that_mixture_meV_per_atom": -20}, "structure": {"cell": {"a": 4.344, "c": 7.376}, "sites": [["Y", "2a", 0, 0, 0], ["Zn", "2c", "1/3", "2/3", 0.25], ["Ga", "2d", "1/3", "2/3", 0.75]], "relaxed_in": "r²SCAN", "before_relaxation": {"source": "a calculated one from the Open Quantum Materials Database", "space_group": "Pnma", "cell": {"a": 7.189, "b": 4.411, "c": 7.626}, "sites": [["Y", "4c", 0.0005, 0.25, 0.2185], ["Zn", "4c", 0.1985, 0.25, 0.5821], ["Ga", "4c", 0.2826, 0.25, 0.9109]]}}, "notes_on_the_results": {"notes": ["The crystal's relaxation began in space group Pnma with 12 atoms in the primitive cell, and ended within 0.03 Å of the higher symmetry of space group P6_3/mmc.", "The crystal lies 24 meV per atom above another structure of this formula, one built by analogy with a form of ErZnGa, in space group P6_3mc. That structure has a formation energy of −0.677 eV per atom and 19.9 Å³ per atom, and is listed with 6 atoms in its primitive cell. On its own mesh of k-points, that structure's gap is zero in r²SCAN.", "The relaxed crystal is itself among the listed phases, one from the Materials Project, and the Materials Project or the COD lists a sample in that entry's space group, which needn't be the relaxed crystal's.", "No lower state came from starting with parallel or opposed spins."]}, "run_times": {"relaxation_and_ground_state": ["The learned potential PET-MAD, first guess at the structure, which DFT may not use (12 atoms): 10 s on 4 vCPUs (AMD EPYC).", "r²SCAN single point, 19 runs: from 6 s (6 atoms, 384 k-points, light settings) to 43 s (12 atoms, 128 k-points, spin-polarised, light settings) on 4 vCPUs (Intel Xeon), summing to 6.1 min.", "r²SCAN single point, 4 runs (spin-polarised, light settings): from 10 s (12 atoms, 256 k-points) to 18 s (24 atoms, 64 k-points) on 16 vCPUs, summing to 58 s.", "r²SCAN relaxation, 5 runs: from 6 s (6 atoms, 1,008 k-points, 4 steps) to 74 s (12 atoms, 160 k-points, spin-polarised, 11 steps) on 16 vCPUs (Intel Xeon), summing to 2.6 min.", "r²SCAN relaxation (6 atoms, 405 k-points, 4 steps): 13 s on 4 vCPUs (Intel Xeon).", "r²SCAN single point with band energies (6 atoms, 486 k-points, bands at 155 k-points): 14 s on 4 vCPUs (Intel Xeon).", "Together these used 84 vCPU-minutes."]}}